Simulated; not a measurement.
{"formula": "Pr2Rh3Ge5", "space_group": "Ibam", "property": "magnetic ground state among collinear orders", "method": {"name": "r²SCAN", "program": "our DFT code", "known_error": "On metals with no moment on V to Ni or in an f shell in our tests, it told rightly whether a magnet has a net moment or is an antiferromagnet in 4 of 7, gave moments to 7 of 18 that have no magnetic order, and made weak magnets' moments several times too large. Its competing phases and elements may have used any of our builds. Put on one zero, their energies agreed within 0.13 meV per atom in nine of ten, but about one magnetic run in fifty ended in another state."}, "notes": ["The moments are spins alone, and a site's is that within a sphere whose radius is about 0.4 of its atom's shortest bond.", "A label such as Rh1 counts that element's sites, in the structure's order.", "Pr is calculated as trivalent, with its 4f electrons held in the core, so their moment and levels are left out. Its PAW file is pslibrary's, regenerated with an added f projector that was set by agreement with VASP."], "caution": "Some of these results are doubtful; see the notes after them.", "values": {"magnetic_order_without_4f_moments": "antiferromagnetic", "kind_of_order_is_decided_in_this_method": false, "net_moment_without_4f_moments_μB_per_formula_unit": 0.0, "site_moments_without_4f_moments_μB": {"Rh1": [0.19, -0.19]}, "list_of_orders": [{"order": "the ground state's order (spins opposed in half of the Rh1–Rh1 pairs at 7.88 Å)", "energy_meV_per_magnetic_atom": -1.9}, {"order": "parallel spins", "energy_meV_per_magnetic_atom": 0}, {"order": "no moments", "energy_meV_per_magnetic_atom": 2.0}]}, "structure": {"cell": {"a": 10.113, "b": 12.066, "c": 6.075}, "sites": [["Pr", "8j", 0.2316, 0.3676, 0], ["Rh", "4a", 0, 0, 0.25], ["Rh", "8j", 0.107, 0.64, 0], ["Ge", "4b", 0.5, 0, 0.25], ["Ge", "8g", 0, 0.2244, 0.25], ["Ge", "8j", 0.1579, 0.1005, 0]], "relaxed_in": "r²SCAN", "starting_structure": "a calculated one from the Materials Project"}, "measured": ["Measurements find no magnetic order, down to 0.5 K, from the heat capacity, on a polycrystal (Anand et al., arXiv:0808.2896, 2008). The calculation holds the 4f electrons of Pr in the core, and so leaves out their moments."], "ground_state": {"method": "r²SCAN", "program": "our DFT code", "energy_above_hull_meV_per_atom": 0}, "notes_on_the_results": {"notes": ["By their coarse meshes of k-points, the list's energies can be several meV off.", "The magnetic order is undecided, since the lowest states are too close to rank with confidence. The values are for one of them. Spins are parallel out to 6.08 Å, and opposed in half of the Rh1–Rh1 pairs at 7.87 Å and in half at 8.44 Å. The spins form alternating (110) layers, 7.8 Å apart. DFT often gives a metal weak moments, outside its 4f shells, that the real one lacks, so this one's may not be real. In the real crystal, ordered 4f spins can induce such weak moments, and set their order.", "This is the lowest state found from nine collinear starts. The list's distances and energies, per magnetic atom, are from rougher runs with fewer k-points, on the structure relaxed from parallel spins. With the two compared states relaxed and with the full k-points, this state lies 2.5 meV per magnetic atom below parallel spins. The atoms that count as magnetic here are 1/3 of the Rh."]}}